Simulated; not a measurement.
{"formula": "CsRb2Cl3", "space_group": "Immm", "property": "refractive index and optical absorption", "method": {"name": "r²SCAN+rVV10 by independent particles, moved to HSE06's gap, without excitons, local fields, phonons or spin–orbit coupling", "program": "dft", "known_error": "In our tests on 54 crystals with direct gaps over 1.2 eV, it missed the refractive index measured below the gap by 3% on average, while Abbe numbers were about a quarter too high, and absorption near the edge was often only half the measured."}, "notes": ["The onsets rest on HSE06's gap, which is too narrow in such halides, and leave out excitons, which lower a real edge and so take back part of that error. In our tests on five, that gap lay from 1.5 eV under the measured edge of absorption to 0.3 above it.", "The remaining notes are on the crystal's structure and ground state.", "The gap of a halide in r²SCAN+rVV10 is typically 25 to 35% too narrow, by our tests."], "structure": {"cell": {"a": 4.7, "b": 6.697, "c": 14.202}, "sites": [["Cs", "2a", 0, 0, 0], ["Rb", "4i", 0, 0, 0.3348], ["Cl", "2d", 0.5, 0, 0.5], ["Cl", "4j", 0.5, 0, 0.1765]], "relaxed_in": "r²SCAN+rVV10", "starting_structure": "a calculated one from the Alexandria database"}, "values": {"refractive_index_at_long_wavelengths": 1.56, "electronic_permittivity": 2.42, "refractive_index_at_589_nm": 1.57, "birefringence_at_long_wavelengths": 0.001, "birefringence_at_589_nm": 0.001, "abbe_number": 50, "onset_of_direct_absorption_at_1_per_μm_eV": 6.31, "onset_above_band_gap_eV": 0.06, "onset_of_direct_absorption_at_10_per_μm_eV": 7.02, "direct_absorption_at_589_nm_per_μm": 0, "efficiency_of_an_ideal_solar_cell_0.5_μm_thick_by_direct_absorption_percent": 0.0}, "ground_state": {"method": "r²SCAN+rVV10", "program": "dft", "energy_above_hull_meV_per_atom": 23, "magnetic_order": "none"}, "notes_on_the_results": {"notes": ["Every transition is moved up by 0.82 eV, which makes the least direct gap 6.27 eV, as in HSE06. The band gap in HSE06 is 6.24 eV, and without phonons nothing is absorbed between the two.", "The transition across r²SCAN+rVV10's least direct gap, at Γ, is allowed: its Kane energy 2|p|²/m is 4.97 eV, as a mean over polarisations (5.5 along a, 3.4 along b and 6.1 along c). That is summed over the 3 transitions within about 0.03 eV of the lowest.", "The polarisations' onsets lie close together: their spread, from where one reaches 1 per μm to where all do, is 0.01 eV.", "Up to 13 eV, the mean ε₂, smoothed by 0.1 eV, has peaks of 2.9 at 9.1 eV, 2.7 at 10.5 eV and 3.2 at 11.4 eV."]}, "run_times": {"this_property": ["HSE06 single point with band energies (6 atoms, 32 k-points, bands at 3 k-points): 13 s on 16 vCPUs (Intel Xeon).", "r²SCAN+rVV10 single point with independent-particle optics (6 atoms, 72 k-points, 63 bands, k·p interpolation between the k-points): 71 s on 4 vCPUs (Intel Xeon).", "r²SCAN+rVV10 single point with independent-particle optics (6 atoms, 72 k-points, 1 k-point for the optics, 21 empty bands): 51 s on 4 vCPUs (Intel Xeon).", "Together these used 12 vCPU-minutes."]}}